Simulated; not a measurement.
{"title": "Electromigration barriers: the Li vacancy on Al3Li(110)", "crystal": {"formula": "Al3Li", "structure": "L12", "space group": "Pm-3m (221)", "r²SCAN conventional cell's edges in Å, and its angles": [4.001, 4.001, 4.001, 90.0, 90.0, 90.0]}, "face": "A bare cut whose top atoms have shifted to the lowest form that was found within its own cell, 0.07 J/m² under the relaxed ideal cut in r²SCAN. The learned potentials PET-MAD and PET-OMat proposed such forms, and DFT relaxed their lowest few. Such a form can have a whole layer shifted, or two atoms exchanged. There was no search for a wider reconstruction or for segregation. It has Al and Li outermost. The face was chosen before that search, among relaxed ideal cuts. Of this plane's 2 cuts this was the lowest in r²SCAN, at the exact composition. Those cuts are all between whole layers. A face with only part of its top layer wasn't among them, and can be lower.", "method": "Plane-wave PAW DFT, in a periodic slab of 84 atoms, 8.7 Å thick, with its lowest layers held, about 15 Å of vacuum and a dipole correction, at the perfect crystal's lattice at 0 K, with no spin–orbit coupling or zero-point energy. The learned potential PET-MAD proposed the starting structures, and gives none of the values. Structures and vibrations are r²SCAN's, without spin, with 0.25 eV of Gaussian smearing and k-points about 0.26 Å⁻¹ apart. Energies are single points on an interpolated mesh that is twice as fine, extrapolated from 0.15 eV of smearing to none, each with a search for lower electronic and magnetic states at 0.28 Å⁻¹. PBEsol and RPBE take those structures, scaled to their own volumes of the crystal. The smooth cutoff's middle is 360 eV in r²SCAN and 360 eV in the others. The vibrations of form 2 and form 3 were run separately, in 4 minutes on an H100, and aren't among its listed runs.", "lab_check": "This method missed its lab check. The main method differed from 11 measured barriers of a metal's own adatom, on faces of Al, Cu, Ir, Rh and W, by 22% on average (9 too high), and gave no value for 1 more. Our limit for passing is 20%. Vacancies, formation energies and compounds' faces are unchecked.", "our_tests": "In r²SCAN, on pure metals, larger slabs moved 47 defects' easiest barriers on average by 5% of their mean size (0.29 eV at most, and 8 by over 10%), their formation energies by 10% (0.22 eV, and 22), and 39 activation energies by 4% (0.28 eV, and 7). Denser k-points moved barriers and activation energies by under 1% on average, and δD's prefactor by up to twofold. Compounds' faces weren't tested so. A search can miss a lower form or route. ", "about": "As this defect travels it carries 1 Li atom the other way. A migration barrier is the highest saddle of the lowest route found on which the defect advances without end, over the lowest form that has the same atoms, which needn't lie on that route. How much it carries depends on its number too, so the activation energy adds its formation energy, with atoms taken from or given to the bulk. That is an effective energy at 300 °C, with the chemical potentials that the bulk's single defects set at the exact composition. δD is its number per area in equilibrium, with its vibrations' entropy, times its diffusion coefficient and an atom's volume, on a terrace with no steps or thermal expansion. Neither δD nor the activation energy is given where it forms for under 0.15 eV in this slab, since a face with so cheap a defect wouldn't stay in this form. Rates are from classical harmonic transition-state theory, with the forms in equilibrium with each other, and are poor for barriers under about 0.15 eV. All methods use r²SCAN's vibrations of all the free atoms, in which any mode under 1.0 THz counts as that, but for a saddle's unstable one. Diffusion is that of a walk on the listed hops. A hop with no prefactor of its own takes that of r²SCAN's limiting one, and a form with no vibrations of its own takes the entropy of r²SCAN's lowest. The walk's count of parallel paths can be threefold off. The temperatures stand for a working chip, an accelerated test and the hottest step in making its wiring, at zero pressure. The current's force isn't calculated here. Lengths are in Å, volumes in Å³, charges in e and moments in μB. Bader charges are rough, and are left out where the program found their basins unstable.", "search": {"about": "The potential tried hops of near atoms of either element into an empty site, and of two in a chain where one alone fell back. The defect had to stay within about 5 Å across, with at most three further misplaced atoms or empty sites, and no deeper than 1.6 Å. That width left out its displaced neighbours. A second search, from another seed, went on from the first. It sought no saddle over 7 eV. r²SCAN screened the likely hops by single points, and refined the lowest routes by climbing-image elastic bands.", "on the potential": {"forms": 3, "elastic bands": 6}, "in r²SCAN": {"single points": 4, "relaxations": 3, "elastic bands": 1}}, "supercell": [[12.0029, 0.0, 0.0], [0.0, 11.3165, 0.0], [0.0, 0.0, 23.0]], "top layers of the clean face, in r²SCAN": {"Li": {"mean Bader charge": 0.87}, "Al": {"mean Bader charge": -0.4}}, "forms, with energies over each method's lowest": [{"form": 1, "energy, eV": {"r²SCAN": 0.0, "PBEsol": 0.0, "RPBE": 0.0}, "in r²SCAN": {"parts": [{"part": "Li vacancy", "site's depth under the top": 0.0, "neighbours": {"Al": "2 at 2.85, 4 at 2.94", "Li": "1 at 3.10"}, "neighbours in the perfect cell": {"Al": "2 at 2.85, 4 at 2.96", "Li": "1 at 3.12"}, "neighbours' mean Bader charges": {"Al": -0.23, "Li": 0.85}}], "structure": {"elements, in order": "Li12Al24Li11Al36", "positions": [[0.0, 2.8291, 6.5], [0.0, 0.0, 9.3291], [0.0, 8.4873, 6.5], [0.0, 5.6582, 9.3291], [4.001, 2.8291, 6.5], [4.001, 0.0, 9.3291], [4.001, 8.4873, 6.5], [4.001, 5.6582, 9.3291], [8.0019, 2.8291, 6.5], [8.0019, 0.0, 9.3291], [8.0019, 8.4873, 6.5], [8.0019, 5.6582, 9.3291], [0.0, 0.0, 6.5], [2.0005, 4.2437, 7.9146], [2.0005, 1.4146, 7.9146], [0.0, 2.8291, 9.3291], [0.0, 5.6582, 6.5], [2.0005, 9.9019, 7.9146], [2.0005, 7.0728, 7.9146], [0.0, 8.4873, 9.3291], [4.001, 0.0, 6.5], [6.0015, 4.2437, 7.9146], [6.0015, 1.4146, 7.9146], [4.001, 2.8291, 9.3291], [4.001, 5.6582, 6.5], [6.0015, 9.9019, 7.9146], [6.0015, 7.0728, 7.9146], [4.001, 8.4873, 9.3291], [8.0019, 0.0, 6.5], [10.0024, 4.2437, 7.9146], [10.0024, 1.4146, 7.9146], [8.0019, 2.8291, 9.3291], [8.0019, 5.6582, 6.5], [10.0024, 9.9019, 7.9146], [10.0024, 7.0728, 7.9146], [8.0019, 8.4873, 9.3291], [0.0001, 2.8292, 12.1523], [-0.0003, 8.4873, 12.1368], [0.0001, 8.4868, 15.2396], [3.9928, 2.8289, 12.1405], [3.9709, 2.8288, 15.2663], [3.999, 8.4868, 12.1213], [3.9993, 8.4869, 15.2339], [8.01, 2.8289, 12.1418], [8.0309, 2.8292, 15.267], [8.0039, 8.4874, 12.1211], [8.0025, 8.4877, 15.2336], [1.9968, 1.4334, 10.7373], [1.9969, 4.2247, 10.7379], [-0.0001, 0.0, 12.118], [1.9897, 4.2283, 13.6049], [-0.0003, 0.0051, 14.857], [1.9894, 1.4295, 13.604], [2.0043, 7.093, 10.7291], [2.0043, 9.8817, 10.7291], [-0.0001, 5.6584, 12.1182], [2.0025, 9.8932, 13.5776], [0.0002, 5.6524, 14.8572], [2.0032, 7.081, 13.5779], [6.0014, 1.4358, 10.7402], [6.0016, 4.2225, 10.7398], [3.9942, 0.0012, 12.1206], [6.001, 4.2323, 13.5959], [3.9964, 0.0018, 14.8647], [6.0006, 1.4263, 13.5966], [6.0015, 7.0873, 10.7389], [6.0011, 9.8872, 10.739], [3.9941, 5.6566, 12.1204], [6.0011, 9.8942, 13.5854], [3.9969, 5.6556, 14.8649], [6.0013, 7.0804, 13.5849], [10.0059, 1.4337, 10.7377], [10.0062, 4.2249, 10.7379], [8.0082, 0.0016, 12.1202], [10.0133, 4.2288, 13.6051], [8.0052, 0.0025, 14.8641], [10.0139, 1.4297, 13.6043], [9.9987, 7.0931, 10.7287], [9.9985, 9.8818, 10.7285], [8.0086, 5.6569, 12.1204], [9.9992, 9.8932, 13.5768], [8.0053, 5.6562, 14.8644], [9.9999, 7.0814, 13.5773]]}}}, {"form": 2, "energy, eV": {"r²SCAN": 0.12, "PBEsol": 0.03, "RPBE": 0.11}, "in r²SCAN": {"parts": [{"part": "Al vacancy", "site's depth under the top": 0.4}, {"part": "Al on Li's site", "site's depth under the top": 0.0}], "the parts' distances from each other, from an antisite's lattice site": [4.91], "its vibrations' entropy over form 1's, in k": -1.0, "its share of these defects at 300 °C": 0.11}}, {"form": 3, "energy, eV": {"r²SCAN": 0.17, "PBEsol": 0.1, "RPBE": 0.13}, "in r²SCAN": {"parts": [{"part": "Al vacancy", "site's depth under the top": 0.4}, {"part": "Al on Li's site", "site's depth under the top": 0.0}], "the parts' distances from each other, from an antisite's lattice site": [2.85], "its vibrations' entropy over form 1's, in k": 0.1, "its share of these defects at 300 °C": 0.06}}], "hops, with energies likewise": [{"hop": 1, "from form": 1, "to form": 1, "moves": ["Li goes 3.94 Å, from Li's site to Li's site"], "saddle, eV": {"r²SCAN": 0.32, "PBEsol": 0.35, "RPBE": 0.38}, "r²SCAN Vineyard prefactor from form 1, THz": 20.0}], "directions": {"along [001]": {"the hops in one period of r²SCAN's route, each in some orientation and sense": [1], "limiting hop": {"r²SCAN": 1, "PBEsol": 1, "RPBE": 1}, "migration barrier, eV": {"r²SCAN": 0.32, "PBEsol": 0.35, "RPBE": 0.38, "spread": "0.05 eV, or 15% of their mean size"}, "activation energy, with its formation, eV": {"r²SCAN": 0.9, "PBEsol": 0.93, "RPBE": 0.84, "spread": "0.08 eV, or 9% of their mean size"}, "rates": {"r²SCAN unstable mode, i THz": 3.2, "r²SCAN Vineyard prefactor from form 1, in the fixed cell, THz": 20.0, "log10 of the passages over one such saddle each way, per second, over the number of defects in the lowest form": {"100 °C": {"r²SCAN": 8.9, "PBEsol": 8.6, "RPBE": 8.2, "spread": 0.7}, "300 °C": {"r²SCAN": 10.5, "PBEsol": 10.2, "RPBE": 10.0, "spread": 0.5}, "400 °C": {"r²SCAN": 10.9, "PBEsol": 10.7, "RPBE": 10.5, "spread": 0.4}}}, "log10 of the defect's own diffusion coefficient at 300 °C, in cm²/s": {"r²SCAN": -4.4, "PBEsol": -4.9, "RPBE": -4.9}, "log10 of δD, in cm³/s": {"100 °C": {"r²SCAN": -21.5, "PBEsol": -21.9, "RPBE": -20.8, "spread": 1.1}, "300 °C": {"r²SCAN": -17.3, "PBEsol": -17.6, "RPBE": -16.9, "spread": 0.7}, "400 °C": {"r²SCAN": -16.1, "PBEsol": -16.4, "RPBE": -15.8, "spread": 0.6}}, "limiting saddle, in r²SCAN": {"moving atoms": [{"element": "Li", "neighbours": {"Al": "2 at 2.73, 4 at 3.51"}, "Bader charge": 0.89}], "structure": {"elements, in order": "Li12Al24Li11Al36", "positions": [[0.0, 2.8291, 6.5], [0.0, 0.0, 9.3291], [0.0, 8.4873, 6.5], [0.0, 5.6582, 9.3291], [4.001, 2.8291, 6.5], [4.001, 0.0, 9.3291], [4.001, 8.4873, 6.5], [4.001, 5.6582, 9.3291], [8.0019, 2.8291, 6.5], [8.0019, 0.0, 9.3291], [8.0019, 8.4873, 6.5], [8.0019, 5.6582, 9.3291], [0.0, 0.0, 6.5], [2.0005, 4.2437, 7.9146], [2.0005, 1.4146, 7.9146], [0.0, 2.8291, 9.3291], [0.0, 5.6582, 6.5], [2.0005, 9.9019, 7.9146], [2.0005, 7.0728, 7.9146], [0.0, 8.4873, 9.3291], [4.001, 0.0, 6.5], [6.0015, 4.2437, 7.9146], [6.0015, 1.4146, 7.9146], [4.001, 2.8291, 9.3291], [4.001, 5.6582, 6.5], [6.0015, 9.9019, 7.9146], [6.0015, 7.0728, 7.9146], [4.001, 8.4873, 9.3291], [8.0019, 0.0, 6.5], [10.0024, 4.2437, 7.9146], [10.0024, 1.4146, 7.9146], [8.0019, 2.8291, 9.3291], [8.0019, 5.6582, 6.5], [10.0024, 9.9019, 7.9146], [10.0024, 7.0728, 7.9146], [8.0019, 8.4873, 9.3291], [-0.0141, 2.8292, 12.1449], [-0.0047, 8.4873, 12.126], [0.0297, 8.4872, 15.226], [4.015, 2.8291, 12.1451], [2.0006, 2.8286, 15.8385], [4.0055, 8.4872, 12.1261], [3.9713, 8.4874, 15.2261], [8.002, 2.8291, 12.1473], [8.0018, 2.829, 15.2747], [8.0018, 8.4873, 12.1359], [8.0019, 8.4872, 15.2302], [2.0005, 1.4337, 10.7152], [2.0005, 4.2244, 10.7153], [-0.0058, -0.0021, 12.1264], [2.0006, 4.2414, 13.4989], [0.0603, 0.0683, 14.8802], [2.0004, 1.4168, 13.4987], [2.0005, 7.0913, 10.7284], [2.0004, 9.8834, 10.7283], [-0.0058, 5.6604, 12.1264], [2.0005, 9.8871, 13.5602], [0.0601, 5.5898, 14.8802], [2.0005, 7.0874, 13.5603], [6.0045, 1.4318, 10.7404], [6.0045, 4.2263, 10.7404], [4.0067, -0.0022, 12.1264], [5.9981, 4.2272, 13.61], [3.9406, 0.0683, 14.8803], [5.9981, 1.4309, 13.6099], [6.0054, 7.0912, 10.7412], [6.0054, 9.8834, 10.7412], [4.0067, 5.6603, 12.1265], [5.9818, 9.9015, 13.6068], [3.941, 5.5899, 14.8803], [5.9819, 7.0732, 13.6069], [9.9994, 1.4318, 10.7404], [9.9993, 4.2264, 10.7403], [8.002, -0.0028, 12.131], [10.0058, 4.2272, 13.61], [8.0019, -0.001, 14.8701], [10.0058, 1.4309, 13.6101], [9.9984, 7.0912, 10.7412], [9.9984, 9.8835, 10.7412], [8.0019, 5.661, 12.1311], [10.0219, 9.9015, 13.6068], [8.0018, 5.6591, 14.8701], [10.0219, 7.0731, 13.6068]]}}}, "across [001]": "The search found no route that advances without end."}, "for reference, copper's vacancy on (111), calculated alike": {"migration barrier, eV": {"r²SCAN": 0.74, "PBEsol": 0.75, "RPBE": 0.63}, "activation energy, with its formation, eV": {"r²SCAN": 1.61, "PBEsol": 1.68, "RPBE": 1.35}}, "doubts": ["Some of these results are doubtful; see the notes after them."], "notes_on_the_results": {"doubts": ["In r²SCAN the Al vacancy on (110) forms for under 0.15 eV, so in equilibrium this face wouldn't stay in this form.", "In r²SCAN the Li adatom on (110) forms for under 0.15 eV, so in equilibrium this face wouldn't stay in this form."]}, "run_times": ["r²SCAN relaxation of the crystal, and its stresses in each functional, in the DFT code (4 atoms): 23 s on 16 vCPUs (AMD EPYC).", "r²SCAN relaxation of the clean face in the DFT code (14 atoms): 7 s on 16 vCPUs (AMD EPYC).", "r²SCAN relaxation, 4 runs (83 to 84 atoms): 7 to 9 s each on one H100.", "r²SCAN single point, with a search for lower electronic states, in the DFT code, 5 runs (83 to 84 atoms): 13 to 16 s each on one H100.", "PBEsol single point, with a search for lower electronic states, in the DFT code, 5 runs (83 to 84 atoms): 11 to 19 s each on one H100.", "RPBE single point, with a search for lower electronic states, in the DFT code, 5 runs (83 to 84 atoms): 11 to 17 s each on one H100.", "r²SCAN vibrations in the DFT code (84 atoms): 19 s on one H100.", "search for forms and paths on a learned potential, 2 runs (83 atoms): 73 to 112 s each on 16 vCPUs (AMD EPYC, Intel Xeon).", "r²SCAN single points on proposed structures in the DFT code (83 atoms): 10 s on one H100.", "r²SCAN climbing-image elastic band in the DFT code (83 atoms): 19 s on one H100.", "r²SCAN vibrations, for some of the atoms, in the DFT code, 4 runs (83 atoms): 29 to 36 s each on one H100."]}